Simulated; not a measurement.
{"material": "NiSi on ZnTe(001)", "family": "semiconductors under one contact", "design": {"semiconductor": "ZnTe", "face": "(001)", "contact": "NiSi"}, "name": "NiSi on ZnTe(001)", "semiconductor": "ZnTe", "semiconductor_face": "(001)", "contact": "NiSi", "contact_structure": "MnP type", "contact_space_group": "Pnma", "spin": "none, so any magnetic order is left out", "terminating_element": null, "segregated_element": null, "method": "Periodic cells of alternating semiconductor and contact, each with two interfaces and its own orientation of the contact, which takes the strain. The learned potential PET-MAD chose each cell's endings and arrangement. Our DFT code then relaxed all but the semiconductor's middle in r²SCAN (PAW, 480 eV). A barrier joins r²SCAN's Fermi level to the bulk's HSE06 band edges through the electrostatic potential in that middle, with spin–orbit coupling in the valence edge. It and the interface energy are means of the cell's two interfaces. The interface energy is against the bulk semiconductor and the strained contact, whose strain energy is the learned potential's, at the chemical potentials given, which are in the middle of any range that is left free, and against the pure element for any added atoms. That with no reservoir has each cell at the potentials that favour it least, of those that the two crystals allow. A relaxation has settled once its forces are under 0.12 eV/Å and the next step promises under 0.03 eV, or once they are under 0.35 eV/Å and two steps have gained under 0.03 eV.", "check_against_measurements": {"summary": "The calculated electron barriers were compared with 84 published values, for cleanly laid metals and a few silicides on 16 semiconductors, and their difference between two semiconductors under one contact was 0.42 eV off (root mean square), or 0.38 eV without two partly finished cases. Diamond, SiC, GaN and ZnO were then set aside, as their barriers had been 0.6 to 1.2 eV off in separate checks of changing the contact, and on the other eleven it was 0.30 eV off, against 0.58 eV for predicting none, with barriers that were 0.16 eV too low on average, and nearly 0.4 eV on ZnS, ZnTe and CdTe. The difference between two contacts on one III–V crystal was worse than predicting none, and so was that between two nitrides or other such compounds on Si or Ge. On Ge, counting a later comparison, six of the seven contacts that were calculated under 0.35 eV measure 0.49 to 0.60. The ordered alloys, InAs, GaSb, AlSb, AlP, BP, BAs, BeTe, CdSe, the polar faces of CdS, compound contacts on any of these but Si and Ge, hole barriers, interface energies and the effect of changing the face are unchecked.", "properties": {"electron barrier": {"bar": "missed, with an error in a change of 0.42 eV, against a bar of 0.40 and 1.50 for predicting no change, once two partly finished cases are counted", "least_change_taken_as_resolved": "0.45 eV"}}, "failed": {"a barrier's change between two contacts on one III–V crystal": "an error in a change of 0.22 eV, against a bar of 0.40 and 0.17 for predicting no change", "a barrier's change between two nitrides or other such compounds on Si or Ge": "an error in a change of 0.36 eV, against a bar of 0.40 and 0.26 for predicting no change"}}, "notes": ["every interface is clean and at 0 K; the search lets the outer 3 to 4 Å of each crystal mix, which for a reactive metal can take up most or all of the contact, as that may be only 11 Å thick", "the search is short and can miss the lowest arrangement, and the barriers have no image lowering or band bending", "the k-mesh is shifted to leave out the zone's centre, so states at a band's very edge aren't sampled; a negative barrier means that the Fermi level lies in the band, and its size is rough", "VASP supplied the band edges' small steps from the k-mesh to the true extrema, and the spin–orbit shift"], "caution": "Some of these results are doubtful; see the notes after them.", "electron_barrier_eV": 1.31, "hole_barrier_eV": 0.65, "hse06_band_gap_eV": 1.96, "interface_energy_J_per_m2": 1.57, "interface_energy_with_no_reservoir_J_per_m2": 2.14, "values_are": "means over the cells", "cells_without_a_result": 0, "barrier_standard_error_eV": 0.15, "barrier_standard_error_is": "from the difference between a cell's two interfaces", "chemical_potentials_against_the_elements_eV": {"Zn": -0.57, "Te": -0.57, "Ni": -0.48, "Si": -0.48}, "cells": [{"contact_face": "(100)", "contact_strains_percent": [5.1, -4.6], "area_angstrom2": 112.2, "formula": "Ni84Si72Te48Zn41", "electron_barrier_eV": 1.35, "hole_barrier_eV": 0.61, "interface_energy_J_per_m2": 1.65, "rough_electron_barriers_at_the_semiconductors_upper_and_lower_faces_from_the_field_in_its_middle_eV": [1.87, 0.82], "k_mesh": [4, 2, 1], "largest_force_eV_per_angstrom": 0.068, "relaxation_settled": true, "thickest_mixed_layer_angstrom": 0.0, "contact_atoms": 156, "contact_atoms_over_3.6_angstrom_from_the_semiconductors": 117, "structure_from_the_learned_potential": {"lattice_angstrom": [[4.324, 8.647, 0.0], [-8.647, 8.647, 0.0], [-3.462, 4.226, 40.178]], "species": ["Ni", "Ni", "Ni", "Ni", "Ni", "Ni", "Ni", "Ni", "Ni", "Ni", "Ni", "Ni", "Si", "Si", "Si", "Si", "Si", "Si", "Si", "Si", "Si", "Si", "Si", "Si", "Ni", "Ni", "Ni", "Ni", "Ni", "Ni", "Ni", "Ni", "Ni", "Ni", "Ni", "Ni", "Te", "Te", "Te", "Te", "Te", "Te", "Zn", "Zn", "Zn", "Zn", "Zn", "Zn", "Te", "Te", "Te", "Te", "Te", "Te", "Zn", "Zn", "Zn", "Zn", "Zn", "Zn", "Te", "Te", "Te", "Te", "Te", "Te", "Zn", "Zn", "Zn", "Zn", "Zn", "Zn", "Te", "Te", "Te", "Te", "Te", "Te", "Zn", "Zn", "Zn", "Zn", "Zn", "Zn", "Te", "Te", "Te", "Te", "Te", "Te", "Zn", "Zn", "Zn", "Zn", "Zn", "Zn", "Te", "Te", "Te", "Te", "Te", "Te", "Zn", "Zn", "Zn", "Zn", "Zn", "Zn", "Te", "Te", "Te", "Te", "Te", "Te", "Zn", "Zn", "Zn", "Te", "Zn", "Te", "Te", "Zn", "Te", "Te", "Te", "Ni", "Ni", "Ni", "Ni", "Ni", "Ni", "Ni", "Ni", "Ni", "Ni", "Ni", "Ni", "Si", "Si", "Si", "Si", "Si", "Si", "Si", "Si", "Si", "Si", "Si", "Si", "Ni", "Ni", "Ni", "Ni", "Ni", "Ni", "Ni", "Ni", "Ni", "Ni", "Ni", "Ni", "Si", "Si", "Si", "Si", "Si", "Si", "Si", "Si", "Si", "Si", "Si", "Si", "Ni", "Ni", "Ni", "Ni", "Ni", "Ni", "Ni", "Ni", "Ni", "Ni", "Ni", "Ni", "Si", "Si", "Si", "Si", "Si", "Si", "Si", "Si", "Si", "Si", "Si", "Si", "Ni", "Ni", "Ni", "Ni", "Ni", "Ni", "Ni", "Ni", "Ni", "Ni", "Ni", "Ni", "Si", "Si", "Si", "Si", "Si", "Si", "Si", "Si", "Si", "Si", "Si", "Si", "Ni", "Ni", "Ni", "Ni", "Ni", "Ni", "Ni", "Ni", "Ni", "Ni", "Ni", "Ni", "Si", "Si", "Si", "Si", "Si", "Si", "Si", "Si", "Si", "Si", "Si", "Si"], "cartesian_positions_angstrom": [[1.484, 9.445, -14.466], [-1.462, 3.612, -14.448], [0.002, 6.6, -14.451], [-5.027, 9.401, -14.432], [-3.563, 12.436, -14.369], [1.217, 3.909, -14.364], [-2.381, 9.728, -14.365], [-2.18, 15.08, -14.314], [-0.192, 1.049, -14.351], [-3.81, 6.831, -14.304], [-0.959, 12.632, -14.309], [2.6, 6.792, -14.284], [-5.446, 11.507, -13.45], [-0.414, 8.717, -13.465], [-1.853, 5.738, -13.421], [0.876, 11.464, -13.415], [-6.928, 8.533, -13.413], [-4.165, 14.436, -13.212], [2.793, 8.59, -12.772], [1.137, 5.68, -12.701], [-0.157, 2.788, -12.691], [-3.75, 8.614, -12.674], [-2.339, 11.526, -12.656], [-5.076, 5.738, -12.621], [-2.041, 3.904, -12.105], [-5.625, 9.777, -12.02], [-0.612, 7.031, -11.996], [0.953, 9.741, -11.97], [1.753, 3.613, -11.947], [-1.808, 9.504, -11.946], [-4.248, 12.585, -11.83], [-2.685, 15.488, -11.807], [0.384, 0.73, -11.832], [-0.408, 12.286, -11.748], [-3.121, 6.527, -11.739], [2.96, 6.594, -11.675], [-2.288, 13.343, -10.212], [2.154, 8.562, -10.02], [-6.476, 8.618, -9.983], [-2.041, 8.254, -9.899], [-6.287, 13.332, -9.857], [-2.362, 4.591, -9.849], [-0.008, 4.414, -8.522], [-8.646, 8.758, -8.456], [-4.276, 8.549, -8.439], [-0.196, 12.929, -8.435], [0.072, 8.537, -8.341], [-4.217, 12.951, -8.314], [-0.001, 2.247, -6.948], [0.014, 6.438, -6.82], [-0.031, 10.773, -6.938], [-4.359, 6.433, -6.873], [-4.292, 10.744, -6.924], [-4.306, 15.198, -6.901], [-6.486, 6.486, -5.35], [-6.486, 10.809, -5.35], [2.162, 6.486, -5.35], [-2.162, 2.162, -5.35], [-2.162, 6.486, -5.35], [-2.162, 10.809, -5.35], [-6.486, 8.647, -3.822], [-6.486, 12.971, -3.822], [2.162, 8.647, -3.822], [-2.162, 4.324, -3.822], [-2.162, 8.647, -3.822], [-2.162, 12.971, -3.822], [-4.324, 4.324, -2.293], [-4.324, 8.647, -2.293], [-4.324, 12.971, -2.293], [4.324, 8.647, -2.293], [0.0, 4.324, -2.293], [0.0, 8.647, -2.293], [-4.324, 6.486, -0.764], [-4.324, 10.809, -0.764], [-4.324, 15.133, -0.764], [0.0, 2.162, -0.764], [0.0, 6.486, -0.764], [0.0, 10.809, -0.764], [-2.162, 2.162, 0.764], [-2.162, 6.486, 0.764], [-2.162, 10.809, 0.764], [-6.486, 6.486, 0.764], [-6.486, 10.809, 0.764], [2.162, 6.486, 0.764], [-2.162, 4.324, 2.293], [-2.162, 8.647, 2.293], [-2.162, 12.971, 2.293], [-6.486, 8.647, 2.293], [-6.486, 12.971, 2.293], [2.162, 8.647, 2.293], [4.324, 8.647, 3.822], [0.0, 4.324, 3.822], [0.0, 8.647, 3.822], [0.0, 12.971, 3.822], [-4.324, 8.647, 3.822], [-4.324, 12.971, 3.822], [0.0, 2.162, 5.35], [0.0, 6.486, 5.35], [0.0, 10.809, 5.35], [-4.324, 6.486, 5.35], [-4.324, 10.809, 5.35], [-4.324, 15.133, 5.35], [-6.472, 6.474, 6.89], [-6.506, 10.785, 6.904], [2.15, 6.518, 6.892], [2.188, 10.818, 6.954], [-2.138, 6.361, 6.916], [-2.149, 10.888, 6.832], [1.789, 4.349, 8.329], [-6.704, 8.576, 8.387], [-2.142, 8.681, 8.275], [2.374, 8.659, 8.422], [-2.429, 4.294, 8.517], [-2.076, 12.94, 8.553], [-4.538, 12.942, 9.292], [-4.43, 8.688, 9.494], [0.113, 8.946, 9.535], [-4.966, 10.815, 10.961], [-1.643, 4.262, 11.01], [0.183, 6.683, 11.143], [-4.31, 14.866, 11.261], [-1.437, 12.859, 11.295], [-3.616, 6.953, 11.496], [0.058, 1.374, 11.565], [0.199, 10.659, 11.599], [-1.872, 2.564, 12.855], [-1.586, 7.601, 12.943], [-5.427, 8.093, 12.923], [-2.631, 14.142, 12.97], [-6.599, 10.745, 12.962], [-0.427, 5.157, 12.998], [0.984, 8.116, 13.017], [-3.07, 4.974, 13.022], [-3.848, 16.593, 13.033], [-4.023, 10.942, 13.141], [-5.224, 13.582, 13.185], [-1.623, 10.106, 13.312], [-3.484, 8.837, 13.743], [1.528, 6.033, 13.807], [0.134, 3.166, 13.777], [2.887, 9.064, 13.776], [-4.979, 6.064, 13.796], [-2.292, 12.14, 13.896], [-6.755, 8.966, 14.49], [-3.201, 3.263, 14.541], [-1.755, 6.008, 14.576], [-3.998, 14.874, 14.616], [-5.396, 11.832, 14.631], [-0.319, 8.902, 14.628], [-1.286, 2.135, 15.434], [1.607, 7.903, 15.464], [-4.858, 7.858, 15.47], [0.163, 4.961, 15.484], [-2.027, 13.769, 15.505], [-3.438, 10.75, 15.509], [-0.797, 11.13, 15.513], [-2.244, 8.087, 15.527], [-7.301, 10.974, 15.526], [-4.402, 16.965, 15.525], [-3.706, 5.313, 15.551], [-5.846, 13.917, 15.595], [1.099, 10.012, 16.405], [-1.773, 4.182, 16.459], [-6.814, 7.164, 16.468], [-0.299, 7.039, 16.453], [-5.36, 9.921, 16.455], [-3.909, 12.841, 16.472], [-2.107, 9.94, 17.131], [-0.707, 12.859, 17.136], [2.94, 7.101, 17.112], [-3.567, 7.067, 17.162], [0.0, 1.348, 17.159], [1.474, 4.158, 17.142], [1.009, 8.19, 18.035], [-1.898, 2.406, 18.053], [-2.602, 13.966, 18.06], [-0.438, 5.278, 18.059], [-5.471, 8.182, 18.08], [-4.041, 11.033, 18.058], [-0.215, 10.788, 18.103], [-3.102, 4.994, 18.123], [-3.815, 16.578, 18.125], [-1.638, 7.876, 18.112], [-6.701, 10.749, 18.118], [-5.263, 13.668, 18.119], [2.91, 8.988, 19.035], [0.032, 3.218, 19.035], [-5.005, 6.106, 19.045], [1.477, 6.115, 19.019], [-3.542, 8.98, 19.036], [-2.134, 11.877, 19.023], [-0.318, 8.984, 19.702], [1.11, 11.862, 19.725], [-3.936, 14.764, 19.714], [-1.76, 6.099, 19.718], [-6.802, 8.99, 19.737], [-5.371, 11.871, 19.705], [1.586, 7.888, 20.628], [-1.3, 2.127, 20.632], [-2.021, 13.655, 20.628], [0.151, 5.011, 20.633], [-4.885, 7.896, 20.642], [-3.458, 10.779, 20.627], [-0.806, 11.044, 20.68], [-3.674, 5.287, 20.691], [-4.404, 16.83, 20.692], [-2.226, 8.17, 20.698], [-7.284, 11.065, 20.694], [-5.85, 13.942, 20.689], [1.107, 9.963, 21.602], [-1.765, 4.19, 21.607], [-6.812, 7.086, 21.599], [-0.321, 7.076, 21.624], [-5.373, 9.966, 21.615], [-3.94, 12.851, 21.607], [-2.137, 9.964, 22.292], [-0.685, 12.829, 22.278], [2.908, 7.09, 22.296], [-3.55, 7.067, 22.293], [0.025, 1.338, 22.295], [1.468, 4.194, 22.304], [1.003, 8.203, 23.217], [-1.9, 2.409, 23.232], [-2.59, 13.95, 23.186], [-0.433, 5.266, 23.208], [-5.484, 8.168, 23.207], [-4.047, 11.062, 23.195], [-0.218, 10.764, 23.272], [-3.091, 4.972, 23.267], [-3.816, 16.568, 23.251], [-1.645, 7.908, 23.272], [-6.706, 10.775, 23.271], [-5.27, 13.67, 23.26], [2.935, 8.999, 24.172], [0.012, 3.185, 24.231], [-4.971, 6.092, 24.153], [1.465, 6.149, 24.208], [-3.576, 8.99, 24.194], [-2.112, 11.875, 24.17], [-0.323, 9.001, 24.901], [1.079, 11.816, 24.913], [-3.944, 14.795, 24.824], [-1.751, 6.085, 24.856], [-6.818, 8.99, 24.88], [-5.38, 11.886, 24.861]]}, "structure_relaxed_in_r2scan": {"lattice_angstrom": [[4.324, 8.647, 0.0], [-8.647, 8.647, 0.0], [-3.474, 4.22, 40.207]], "species": ["Ni", "Ni", "Ni", "Ni", "Ni", "Ni", "Ni", "Ni", "Ni", "Ni", "Ni", "Ni", "Si", "Si", "Si", "Si", "Si", "Si", "Si", "Si", "Si", "Si", "Si", "Si", "Ni", "Ni", "Ni", "Ni", "Ni", "Ni", "Ni", "Ni", "Ni", "Ni", "Ni", "Ni", "Te", "Te", "Te", "Te", "Te", "Te", "Zn", "Zn", "Zn", "Zn", "Zn", "Zn", "Te", "Te", "Te", "Te", "Te", "Te", "Zn", "Zn", "Zn", "Zn", "Zn", "Zn", "Te", "Te", "Te", "Te", "Te", "Te", "Zn", "Zn", "Zn", "Zn", "Zn", "Zn", "Te", "Te", "Te", "Te", "Te", "Te", "Zn", "Zn", "Zn", "Zn", "Zn", "Zn", "Te", "Te", "Te", "Te", "Te", "Te", "Zn", "Zn", "Zn", "Zn", "Zn", "Zn", "Te", "Te", "Te", "Te", "Te", "Te", "Zn", "Zn", "Zn", "Zn", "Zn", "Zn", "Te", "Te", "Te", "Te", "Te", "Te", "Zn", "Zn", "Zn", "Te", "Zn", "Te", "Te", "Zn", "Te", "Te", "Te", "Ni", "Ni", "Ni", "Ni", "Ni", "Ni", "Ni", "Ni", "Ni", "Ni", "Ni", "Ni", "Si", "Si", "Si", "Si", "Si", "Si", "Si", "Si", "Si", "Si", "Si", "Si", "Ni", "Ni", "Ni", "Ni", "Ni", "Ni", "Ni", "Ni", "Ni", "Ni", "Ni", "Ni", "Si", "Si", "Si", "Si", "Si", "Si", "Si", "Si", "Si", "Si", "Si", "Si", "Ni", "Ni", "Ni", "Ni", "Ni", "Ni", "Ni", "Ni", "Ni", "Ni", "Ni", "Ni", "Si", "Si", "Si", "Si", "Si", "Si", "Si", "Si", "Si", "Si", "Si", "Si", "Ni", "Ni", "Ni", "Ni", "Ni", "Ni", "Ni", "Ni", "Ni", "Ni", "Ni", "Ni", "Si", "Si", "Si", "Si", "Si", "Si", "Si", "Si", "Si", "Si", "Si", "Si", "Ni", "Ni", "Ni", "Ni", "Ni", "Ni", "Ni", "Ni", "Ni", "Ni", "Ni", "Ni", "Si", "Si", "Si", "Si", "Si", "Si", "Si", "Si", "Si", "Si", "Si", "Si"], "cartesian_positions_angstrom": [[1.515, 9.461, -14.477], [-1.45, 3.61, -14.441], [0.019, 6.615, -14.451], [-5.01, 9.386, -14.428], [-3.551, 12.46, -14.381], [1.217, 3.872, -14.38], [-2.379, 9.725, -14.376], [-2.177, 15.083, -14.316], [-0.175, 1.07, -14.352], [-3.801, 6.828, -14.297], [-0.945, 12.671, -14.309], [2.614, 6.813, -14.292], [-5.425, 11.517, -13.472], [-0.403, 8.762, -13.474], [-1.826, 5.74, -13.412], [0.883, 11.472, -13.412], [-6.907, 8.523, -13.392], [-4.178, 14.454, -13.203], [2.825, 8.614, -12.76], [1.136, 5.648, -12.703], [-0.145, 2.801, -12.673], [-3.734, 8.619, -12.638], [-2.331, 11.53, -12.684], [-5.074, 5.777, -12.588], [-2.027, 3.907, -12.08], [-5.595, 9.8, -12.032], [-0.572, 7.072, -12.015], [0.981, 9.745, -11.977], [1.775, 3.592, -11.962], [-1.79, 9.53, -11.944], [-4.222, 12.602, -11.85], [-2.698, 15.451, -11.782], [0.418, 0.746, -11.841], [-0.424, 12.283, -11.761], [-3.106, 6.508, -11.737], [2.914, 6.612, -11.673], [-2.303, 13.295, -10.199], [2.135, 8.581, -10.014], [-6.457, 8.61, -10.016], [-2.05, 8.228, -9.93], [-6.311, 13.318, -9.86], [-2.377, 4.592, -9.834], [-0.004, 4.42, -8.513], [-8.634, 8.756, -8.473], [-4.274, 8.537, -8.444], [-0.212, 12.91, -8.42], [0.062, 8.523, -8.353], [-4.253, 12.927, -8.307], [-0.001, 2.242, -6.948], [0.009, 6.439, -6.806], [-0.036, 10.758, -6.934], [-4.362, 6.426, -6.87], [-4.296, 10.729, -6.917], [-4.305, 15.194, -6.909], [-6.486, 6.486, -5.35], [-6.486, 10.809, -5.35], [2.162, 6.486, -5.35], [-2.162, 2.162, -5.35], [-2.162, 6.486, -5.35], [-2.162, 10.809, -5.35], [-6.486, 8.647, -3.822], [-6.486, 12.971, -3.822], [2.162, 8.647, -3.822], [-2.162, 4.324, -3.822], [-2.162, 8.647, -3.822], [-2.162, 12.971, -3.822], [-4.324, 4.324, -2.293], [-4.324, 8.647, -2.293], [-4.324, 12.971, -2.293], [4.324, 8.647, -2.293], [0.0, 4.324, -2.293], [0.0, 8.647, -2.293], [-4.324, 6.486, -0.764], [-4.324, 10.809, -0.764], [-4.324, 15.133, -0.764], [0.0, 2.162, -0.764], [0.0, 6.486, -0.764], [0.0, 10.809, -0.764], [-2.162, 2.162, 0.764], [-2.162, 6.486, 0.764], [-2.162, 10.809, 0.764], [-6.486, 6.486, 0.764], [-6.486, 10.809, 0.764], [2.162, 6.486, 0.764], [-2.162, 4.324, 2.293], [-2.162, 8.647, 2.293], [-2.162, 12.971, 2.293], [-6.486, 8.647, 2.293], [-6.486, 12.971, 2.293], [2.162, 8.647, 2.293], [4.324, 8.647, 3.822], [0.0, 4.324, 3.822], [0.0, 8.647, 3.822], [0.0, 12.971, 3.822], [-4.324, 8.647, 3.822], [-4.324, 12.971, 3.822], [0.0, 2.162, 5.35], [0.0, 6.486, 5.35], [0.0, 10.809, 5.35], [-4.324, 6.486, 5.35], [-4.324, 10.809, 5.35], [-4.324, 15.133, 5.35], [-6.474, 6.488, 6.888], [-6.501, 10.788, 6.912], [2.15, 6.501, 6.89], [2.191, 10.796, 6.953], [-2.136, 6.352, 6.915], [-2.153, 10.899, 6.834], [1.77, 4.344, 8.343], [-6.712, 8.577, 8.389], [-2.153, 8.68, 8.256], [2.392, 8.636, 8.417], [-2.441, 4.282, 8.514], [-2.08, 12.938, 8.575], [-4.551, 12.978, 9.284], [-4.439, 8.712, 9.49], [0.115, 8.94, 9.477], [-4.968, 10.829, 10.985], [-1.725, 4.247, 11.017], [0.123, 6.716, 11.173], [-4.304, 14.862, 11.293], [-1.42, 12.841, 11.323], [-3.611, 6.96, 11.485], [0.071, 1.434, 11.522], [0.214, 10.604, 11.572], [-1.874, 2.538, 12.864], [-1.608, 7.626, 12.974], [-5.424, 8.083, 12.924], [-2.635, 14.126, 12.976], [-6.605, 10.735, 12.97], [-0.435, 5.132, 12.989], [0.973, 8.138, 13.006], [-3.067, 4.982, 13.041], [-3.825, 16.646, 12.999], [-4.02, 10.992, 13.152], [-5.207, 13.547, 13.188], [-1.622, 10.118, 13.291], [-3.495, 8.872, 13.719], [1.546, 6.021, 13.722], [0.125, 3.162, 13.776], [2.899, 9.038, 13.732], [-4.982, 6.042, 13.752], [-2.274, 12.148, 13.896], [-6.755, 8.961, 14.494], [-3.2, 3.258, 14.538], [-1.741, 6.001, 14.566], [-4.003, 14.882, 14.579], [-5.395, 11.836, 14.646], [-0.342, 8.907, 14.612], [-1.294, 2.114, 15.419], [1.601, 7.916, 15.44], [-4.861, 7.84, 15.466], [0.173, 4.966, 15.472], [-2.02, 13.799, 15.506], [-3.457, 10.771, 15.525], [-0.796, 11.143, 15.528], [-2.257, 8.081, 15.512], [-7.305, 10.981, 15.524], [-4.418, 16.954, 15.517], [-3.706, 5.313, 15.538], [-5.853, 13.943, 15.585], [1.094, 10.002, 16.401], [-1.76, 4.178, 16.454], [-6.823, 7.175, 16.464], [-0.289, 7.042, 16.436], [-5.36, 9.907, 16.45], [-3.895, 12.869, 16.461], [-2.116, 9.937, 17.122], [-0.705, 12.873, 17.142], [2.925, 7.108, 17.11], [-3.573, 7.072, 17.159], [-0.003, 1.344, 17.155], [1.483, 4.162, 17.138], [0.99, 8.186, 18.043], [-1.902, 2.412, 18.046], [-2.614, 13.978, 18.076], [-0.439, 5.291, 18.056], [-5.483, 8.186, 18.089], [-4.052, 11.049, 18.064], [-0.219, 10.777, 18.103], [-3.089, 5.0, 18.125], [-3.818, 16.571, 18.132], [-1.637, 7.87, 18.106], [-6.697, 10.734, 18.122], [-5.252, 13.671, 18.115], [2.897, 8.986, 19.039], [0.038, 3.22, 19.02], [-5.009, 6.106, 19.046], [1.48, 6.116, 19.02], [-3.539, 8.987, 19.03], [-2.14, 11.881, 19.021], [-0.33, 8.978, 19.714], [1.107, 11.861, 19.723], [-3.946, 14.764, 19.733], [-1.76, 6.107, 19.73], [-6.812, 8.992, 19.754], [-5.377, 11.875, 19.715], [1.588, 7.884, 20.646], [-1.293, 2.134, 20.634], [-2.018, 13.66, 20.646], [0.154, 5.014, 20.639], [-4.881, 7.9, 20.646], [-3.45, 10.778, 20.638], [-0.812, 11.048, 20.679], [-3.68, 5.288, 20.697], [-4.412, 16.83, 20.704], [-2.239, 8.18, 20.713], [-7.29, 11.074, 20.697], [-5.858, 13.946, 20.701], [1.114, 9.965, 21.589], [-1.759, 4.191, 21.599], [-6.807, 7.091, 21.605], [-0.32, 7.081, 21.624], [-5.365, 9.975, 21.613], [-3.94, 12.849, 21.611], [-2.137, 9.969, 22.314], [-0.685, 12.828, 22.293], [2.904, 7.088, 22.318], [-3.553, 7.068, 22.308], [0.029, 1.348, 22.306], [1.462, 4.192, 22.318], [1.002, 8.221, 23.22], [-1.907, 2.411, 23.232], [-2.6, 13.952, 23.199], [-0.441, 5.27, 23.222], [-5.488, 8.182, 23.227], [-4.049, 11.068, 23.209], [-0.204, 10.761, 23.271], [-3.084, 4.967, 23.263], [-3.81, 16.573, 23.262], [-1.641, 7.905, 23.282], [-6.691, 10.78, 23.269], [-5.268, 13.66, 23.278], [2.939, 9.003, 24.183], [0.011, 3.18, 24.249], [-4.97, 6.091, 24.16], [1.454, 6.155, 24.228], [-3.579, 8.998, 24.223], [-2.109, 11.876, 24.181], [-0.336, 9.001, 24.921], [1.087, 11.832, 24.926], [-3.948, 14.812, 24.851], [-1.75, 6.058, 24.877], [-6.816, 9.0, 24.903], [-5.385, 11.877, 24.897]]}}, {"contact_face": "(001)", "contact_strains_percent": [0.5, -6.8], "area_angstrom2": 112.2, "formula": "Ni70Si56Te55Zn49", "electron_barrier_eV": 1.25, "hole_barrier_eV": 0.7, "interface_energy_J_per_m2": 1.52, "rough_electron_barriers_at_the_semiconductors_upper_and_lower_faces_from_the_field_in_its_middle_eV": [1.52, 0.99], "k_mesh": [4, 2, 1], "largest_force_eV_per_angstrom": 0.086, "relaxation_settled": true, "thickest_mixed_layer_angstrom": 0.0, "contact_atoms": 126, "contact_atoms_over_3.6_angstrom_from_the_semiconductors": 83, "structure_from_the_learned_potential": {"lattice_angstrom": [[4.324, 4.324, 0.0], [-12.971, 12.971, 0.0], [-1.406, -2.787, 39.883]], "species": ["Ni", "Ni", "Ni", "Ni", "Ni", "Ni", "Ni", "Si", "Si", "Si", "Si", "Si", "Si", "Si", "Si", "Si", "Si", "Si", "Si", "Si", "Si", "Ni", "Ni", "Ni", "Ni", "Ni", "Ni", "Ni", "Ni", "Ni", "Ni", "Ni", "Ni", "Ni", "Ni", "Te", "Te", "Zn", "Te", "Te", "Zn", "Te", "Te", "Zn", "Zn", "Zn", "Zn", "Zn", "Te", "Te", "Te", "Te", "Te", "Te", "Zn", "Zn", "Zn", "Zn", "Zn", "Zn", "Te", "Te", "Te", "Te", "Te", "Te", "Zn", "Zn", "Zn", "Zn", "Zn", "Zn", "Te", "Te", "Te", "Te", "Te", "Te", "Zn", "Zn", "Zn", "Zn", "Zn", "Zn", "Te", "Te", "Te", "Te", "Te", "Te", "Zn", "Zn", "Zn", "Zn", "Zn", "Zn", "Te", "Te", "Te", "Te", "Te", "Te", "Zn", "Zn", "Zn", "Zn", "Zn", "Zn", "Te", "Te", "Te", "Te", "Te", "Te", "Zn", "Zn", "Zn", "Zn", "Zn", "Zn", "Te", "Te", "Te", "Te", "Te", "Te", "Zn", "Zn", "Zn", "Zn", "Zn", "Te", "Te", "Te", "Te", "Te", "Te", "Zn", "Te", "Ni", "Ni", "Ni", "Ni", "Ni", "Ni", "Ni", "Ni", "Ni", "Ni", "Ni", "Ni", "Ni", "Ni", "Si", "Si", "Si", "Si", "Si", "Si", "Si", "Si", "Si", "Si", "Si", "Si", "Si", "Si", "Ni", "Ni", "Ni", "Ni", "Ni", "Ni", "Ni", "Ni", "Ni", "Ni", "Ni", "Ni", "Ni", "Ni", "Si", "Si", "Si", "Si", "Si", "Si", "Si", "Si", "Si", "Si", "Si", "Si", "Si", "Si", "Ni", "Ni", "Ni", "Ni", "Ni", "Ni", "Ni", "Ni", "Ni", "Ni", "Ni", "Ni", "Ni", "Ni", "Si", "Si", "Si", "Si", "Si", "Si", "Si", "Si", "Si", "Si", "Si", "Si", "Si", "Si", "Ni", "Ni", "Ni", "Ni", "Ni", "Ni", "Ni"], "cartesian_positions_angstrom": [[3.7, 4.693, -17.418], [-5.565, 6.613, -17.422], [-7.456, 12.106, -17.42], [0.709, 5.409, -17.385], [-2.344, 6.065, -17.388], [-4.264, 11.562, -17.382], [-10.519, 12.777, -17.362], [-4.315, 4.795, -16.708], [-1.203, 4.228, -16.64], [-9.388, 10.918, -16.663], [-8.112, 15.833, -16.641], [1.732, 3.489, -16.628], [-6.188, 10.375, -16.625], [-3.144, 9.681, -16.639], [-5.199, 8.147, -15.842], [-7.081, 13.608, -15.84], [1.195, 7.065, -15.845], [-0.251, 1.903, -15.835], [-1.934, 7.623, -15.764], [-8.264, 8.839, -15.72], [-10.117, 14.378, -15.686], [-3.845, 6.422, -15.318], [2.141, 5.125, -15.192], [-2.76, 11.323, -15.184], [-0.621, 5.841, -15.181], [-11.947, 13.098, -15.14], [-9.05, 12.523, -15.098], [-5.746, 11.926, -15.018], [-1.367, 3.344, -14.609], [-6.387, 9.495, -14.574], [-3.458, 8.761, -14.581], [-9.804, 10.134, -14.564], [1.386, 2.668, -14.528], [-8.206, 14.976, -14.528], [-0.131, 8.366, -14.528], [3.43, 3.806, -13.367], [-7.892, 11.03, -13.226], [-10.827, 11.97, -13.207], [-4.22, 10.64, -13.112], [-4.223, 6.139, -12.923], [-6.957, 13.659, -12.824], [-0.128, 6.52, -12.795], [-0.167, 3.039, -12.461], [-2.081, 10.693, -11.503], [2.131, 2.358, -11.373], [2.02, 6.473, -11.271], [-2.219, 6.386, -11.265], [-6.166, 10.706, -11.164], [-10.736, 12.915, -10.405], [-6.402, 13.063, -10.122], [-6.463, 8.494, -9.908], [-2.219, 8.622, -9.871], [-2.238, 4.306, -9.701], [2.183, 4.388, -9.722], [-8.638, 12.964, -8.645], [-12.776, 12.946, -8.518], [-4.337, 13.029, -8.418], [-4.342, 8.656, -8.327], [-0.1, 8.656, -8.292], [-0.018, 4.293, -8.268], [-8.649, 10.878, -6.951], [-8.615, 15.096, -6.994], [-4.338, 6.505, -6.831], [-4.342, 10.855, -6.891], [0.04, 2.08, -6.877], [-0.015, 6.483, -6.825], [-2.162, 10.809, -5.35], [-6.486, 10.809, -5.35], [2.162, 6.486, -5.35], [-2.162, 6.486, -5.35], [-6.486, 15.133, -5.35], [2.162, 2.162, -5.35], [-6.486, 8.647, -3.822], [-6.486, 12.971, -3.822], [-2.162, 4.324, -3.822], [-2.162, 8.647, -3.822], [-10.809, 12.971, -3.822], [2.162, 4.324, -3.822], [0.0, 8.647, -2.293], [-4.324, 8.647, -2.293], [4.324, 4.324, -2.293], [0.0, 4.324, -2.293], [-4.324, 12.971, -2.293], [-8.647, 12.971, -2.293], [-4.324, 6.486, -0.764], [-4.324, 10.809, -0.764], [0.0, 2.162, -0.764], [0.0, 6.486, -0.764], [-8.647, 10.809, -0.764], [-8.647, 15.133, -0.764], [2.162, 6.486, 0.764], [-2.162, 6.486, 0.764], [-6.486, 15.133, 0.764], [2.162, 2.162, 0.764], [-2.162, 10.809, 0.764], [-6.486, 10.809, 0.764], [-2.162, 4.324, 2.293], [-2.162, 8.647, 2.293], [-10.809, 12.971, 2.293], [2.162, 4.324, 2.293], [-6.486, 8.647, 2.293], [-6.486, 12.971, 2.293], [4.324, 4.324, 3.822], [0.0, 4.324, 3.822], [-4.324, 12.971, 3.822], [-8.647, 12.971, 3.822], [0.0, 8.647, 3.822], [-4.324, 8.647, 3.822], [0.0, 2.162, 5.35], [0.0, 6.486, 5.35], [-8.647, 10.809, 5.35], [-8.647, 15.133, 5.35], [-4.324, 6.486, 5.35], [-4.324, 10.809, 5.35], [-6.48, 15.096, 6.874], [2.16, 2.149, 6.82], [-2.168, 10.688, 6.925], [-6.469, 10.713, 6.837], [2.151, 6.664, 6.883], [-2.18, 6.557, 6.927], [2.224, 4.343, 8.263], [-2.383, 4.429, 8.459], [-6.366, 12.867, 8.364], [-10.768, 12.972, 8.396], [-2.056, 8.643, 8.551], [-6.545, 8.614, 8.447], [-0.05, 4.316, 9.497], [-4.279, 8.654, 9.834], [-8.569, 12.797, 9.803], [-12.982, 12.918, 9.912], [-8.622, 8.584, 10.097], [-0.522, 2.312, 11.096], [-7.78, 14.86, 11.168], [-4.973, 6.529, 11.37], [-4.773, 10.689, 11.699], [-0.029, 6.124, 11.71], [-8.559, 10.884, 11.791], [-3.105, 4.9, 12.06], [2.634, 3.57, 12.233], [-2.34, 2.874, 13.062], [-4.177, 8.509, 13.088], [-6.175, 14.159, 13.133], [-7.208, 9.153, 13.142], [-0.846, 8.015, 13.195], [0.722, 2.265, 13.236], [-9.099, 14.665, 13.266], [-6.556, 11.568, 13.557], [-1.454, 5.483, 13.753], [-3.398, 11.0, 13.755], [1.216, 4.838, 13.824], [-9.708, 12.196, 13.808], [-4.589, 6.135, 13.831], [-12.746, 12.775, 13.884], [-4.732, 12.793, 14.31], [-2.683, 7.329, 14.342], [-1.073, 1.574, 14.424], [-7.789, 13.307, 14.428], [-10.877, 14.001, 14.455], [-5.906, 7.892, 14.411], [0.332, 6.742, 14.578], [-1.98, 3.847, 15.158], [-3.898, 9.382, 15.195], [-6.986, 10.047, 15.202], [-10.153, 10.581, 15.25], [0.927, 3.156, 15.29], [-0.75, 8.876, 15.308], [-8.908, 15.509, 15.348], [-3.072, 5.738, 15.967], [-5.054, 11.234, 15.971], [-2.023, 10.653, 15.981], [-11.283, 12.42, 16.03], [-0.128, 5.067, 16.036], [-8.21, 11.789, 16.032], [2.843, 4.399, 16.055], [-5.686, 8.779, 16.613], [-2.571, 8.183, 16.621], [-8.795, 9.356, 16.596], [-10.71, 14.902, 16.695], [-7.557, 14.253, 16.679], [-0.843, 2.568, 16.681], [0.604, 7.597, 16.687], [-4.502, 6.934, 17.305], [-1.37, 6.373, 17.389], [-3.308, 11.878, 17.367], [-9.516, 13.061, 17.381], [-6.398, 12.428, 17.356], [0.33, 0.703, 17.359], [1.608, 5.68, 17.433], [-5.301, 10.359, 18.19], [-2.19, 9.762, 18.172], [-8.432, 10.923, 18.197], [2.679, 3.526, 18.231], [-11.515, 11.561, 18.205], [-0.35, 4.185, 18.199], [-3.363, 4.883, 18.208], [-4.141, 8.525, 18.892], [-0.99, 7.953, 18.926], [-7.235, 9.126, 18.926], [-9.116, 14.649, 18.93], [-6.056, 14.032, 18.924], [0.75, 2.3, 18.911], [-2.259, 2.992, 18.932], [-4.753, 6.072, 19.554], [-1.592, 5.478, 19.59], [-3.506, 10.992, 19.559], [-9.737, 12.176, 19.581], [-6.654, 11.572, 19.573], [-12.84, 12.805, 19.58], [1.401, 4.815, 19.599], [-5.906, 7.9, 20.301], [-2.805, 7.297, 20.269], [-4.713, 12.795, 20.283], [-10.903, 14.011, 20.288], [-7.816, 13.406, 20.322], [-0.984, 1.712, 20.321], [0.323, 6.724, 20.318], [-3.933, 9.402, 21.098], [-0.814, 8.811, 21.148], [-7.026, 9.984, 21.15], [-8.905, 15.532, 21.131], [-10.178, 10.588, 21.125], [1.018, 3.183, 21.099], [-1.996, 3.885, 21.13], [-5.082, 11.223, 21.884], [-2.019, 10.629, 21.841], [-8.244, 11.792, 21.831], [2.91, 4.417, 21.828], [-11.313, 12.438, 21.877], [-0.038, 5.095, 21.822], [-3.199, 5.711, 21.835]]}, "structure_relaxed_in_r2scan": {"lattice_angstrom": [[4.324, 4.324, 0.0], [-12.971, 12.971, 0.0], [-1.398, -2.792, 39.859]], "species": ["Ni", "Ni", "Ni", "Ni", "Ni", "Ni", "Ni", "Si", "Si", "Si", "Si", "Si", "Si", "Si", "Si", "Si", "Si", "Si", "Si", "Si", "Si", "Ni", "Ni", "Ni", "Ni", "Ni", "Ni", "Ni", "Ni", "Ni", "Ni", "Ni", "Ni", "Ni", "Ni", "Te", "Te", "Zn", "Te", "Te", "Zn", "Te", "Te", "Zn", "Zn", "Zn", "Zn", "Zn", "Te", "Te", "Te", "Te", "Te", "Te", "Zn", "Zn", "Zn", "Zn", "Zn", "Zn", "Te", "Te", "Te", "Te", "Te", "Te", "Zn", "Zn", "Zn", "Zn", "Zn", "Zn", "Te", "Te", "Te", "Te", "Te", "Te", "Zn", "Zn", "Zn", "Zn", "Zn", "Zn", "Te", "Te", "Te", "Te", "Te", "Te", "Zn", "Zn", "Zn", "Zn", "Zn", "Zn", "Te", "Te", "Te", "Te", "Te", "Te", "Zn", "Zn", "Zn", "Zn", "Zn", "Zn", "Te", "Te", "Te", "Te", "Te", "Te", "Zn", "Zn", "Zn", "Zn", "Zn", "Zn", "Te", "Te", "Te", "Te", "Te", "Te", "Zn", "Zn", "Zn", "Zn", "Zn", "Te", "Te", "Te", "Te", "Te", "Te", "Zn", "Te", "Ni", "Ni", "Ni", "Ni", "Ni", "Ni", "Ni", "Ni", "Ni", "Ni", "Ni", "Ni", "Ni", "Ni", "Si", "Si", "Si", "Si", "Si", "Si", "Si", "Si", "Si", "Si", "Si", "Si", "Si", "Si", "Ni", "Ni", "Ni", "Ni", "Ni", "Ni", "Ni", "Ni", "Ni", "Ni", "Ni", "Ni", "Ni", "Ni", "Si", "Si", "Si", "Si", "Si", "Si", "Si", "Si", "Si", "Si", "Si", "Si", "Si", "Si", "Ni", "Ni", "Ni", "Ni", "Ni", "Ni", "Ni", "Ni", "Ni", "Ni", "Ni", "Ni", "Ni", "Ni", "Si", "Si", "Si", "Si", "Si", "Si", "Si", "Si", "Si", "Si", "Si", "Si", "Si", "Si", "Ni", "Ni", "Ni", "Ni", "Ni", "Ni", "Ni"], "cartesian_positions_angstrom": [[3.7, 4.711, -17.395], [-5.595, 6.604, -17.422], [-7.46, 12.125, -17.404], [0.706, 5.43, -17.367], [-2.363, 6.078, -17.374], [-4.287, 11.564, -17.384], [-10.556, 12.783, -17.359], [-4.347, 4.784, -16.715], [-1.19, 4.255, -16.629], [-9.401, 10.924, -16.674], [-8.13, 15.822, -16.633], [1.698, 3.486, -16.618], [-6.203, 10.385, -16.598], [-3.205, 9.666, -16.64], [-5.238, 8.119, -15.837], [-7.104, 13.607, -15.799], [1.22, 7.1, -15.824], [-0.28, 1.91, -15.769], [-1.997, 7.658, -15.755], [-8.264, 8.846, -15.711], [-10.115, 14.372, -15.704], [-3.874, 6.393, -15.317], [2.096, 5.134, -15.219], [-2.813, 11.316, -15.209], [-0.643, 5.912, -15.218], [-11.945, 13.091, -15.156], [-9.08, 12.511, -15.116], [-5.732, 11.941, -15.016], [-1.366, 3.441, -14.599], [-6.378, 9.49, -14.548], [-3.533, 8.746, -14.551], [-9.802, 10.141, -14.571], [1.431, 2.637, -14.51], [-8.262, 14.978, -14.506], [-0.17, 8.357, -14.531], [3.433, 3.919, -13.402], [-7.895, 11.043, -13.238], [-10.826, 11.968, -13.248], [-4.194, 10.66, -13.093], [-4.193, 6.142, -12.929], [-6.908, 13.621, -12.854], [-0.146, 6.479, -12.823], [-0.125, 3.058, -12.424], [-2.051, 10.7, -11.506], [2.132, 2.32, -11.35], [2.037, 6.422, -11.314], [-2.201, 6.375, -11.246], [-6.142, 10.717, -11.146], [-10.719, 12.881, -10.412], [-6.399, 13.082, -10.124], [-6.451, 8.502, -9.899], [-2.203, 8.62, -9.871], [-2.232, 4.272, -9.716], [2.211, 4.364, -9.718], [-8.629, 12.959, -8.652], [-12.749, 12.942, -8.52], [-4.336, 13.03, -8.419], [-4.328, 8.657, -8.328], [-0.087, 8.648, -8.296], [-0.014, 4.278, -8.282], [-8.646, 10.878, -6.946], [-8.612, 15.088, -6.986], [-4.335, 6.5, -6.828], [-4.341, 10.856, -6.888], [0.044, 2.075, -6.873], [-0.015, 6.471, -6.825], [-2.162, 10.809, -5.35], [-6.486, 10.809, -5.35], [2.162, 6.486, -5.35], [-2.162, 6.486, -5.35], [-6.486, 15.133, -5.35], [2.162, 2.162, -5.35], [-6.486, 8.647, -3.822], [-6.486, 12.971, -3.822], [-2.162, 4.324, -3.822], [-2.162, 8.647, -3.822], [-10.809, 12.971, -3.822], [2.162, 4.324, -3.822], [0.0, 8.647, -2.293], [-4.324, 8.647, -2.293], [4.324, 4.324, -2.293], [0.0, 4.324, -2.293], [-4.324, 12.971, -2.293], [-8.647, 12.971, -2.293], [-4.324, 6.486, -0.764], [-4.324, 10.809, -0.764], [0.0, 2.162, -0.764], [0.0, 6.486, -0.764], [-8.647, 10.809, -0.764], [-8.647, 15.133, -0.764], [2.162, 6.486, 0.764], [-2.162, 6.486, 0.764], [-6.486, 15.133, 0.764], [2.162, 2.162, 0.764], [-2.162, 10.809, 0.764], [-6.486, 10.809, 0.764], [-2.162, 4.324, 2.293], [-2.162, 8.647, 2.293], [-10.809, 12.971, 2.293], [2.162, 4.324, 2.293], [-6.486, 8.647, 2.293], [-6.486, 12.971, 2.293], [4.324, 4.324, 3.822], [0.0, 4.324, 3.822], [-4.324, 12.971, 3.822], [-8.647, 12.971, 3.822], [0.0, 8.647, 3.822], [-4.324, 8.647, 3.822], [0.0, 2.162, 5.35], [0.0, 6.486, 5.35], [-8.647, 10.809, 5.35], [-8.647, 15.133, 5.35], [-4.324, 6.486, 5.35], [-4.324, 10.809, 5.35], [-6.479, 15.091, 6.894], [2.161, 2.152, 6.828], [-2.168, 10.687, 6.94], [-6.462, 10.711, 6.858], [2.157, 6.657, 6.881], [-2.181, 6.559, 6.921], [2.238, 4.348, 8.261], [-2.374, 4.431, 8.435], [-6.316, 12.867, 8.389], [-10.762, 12.977, 8.396], [-2.026, 8.629, 8.547], [-6.499, 8.613, 8.481], [-0.038, 4.294, 9.479], [-4.223, 8.611, 9.88], [-8.551, 12.806, 9.79], [-12.961, 12.936, 9.935], [-8.565, 8.626, 10.16], [-0.56, 2.331, 11.102], [-7.748, 14.842, 11.17], [-4.951, 6.437, 11.363], [-4.708, 10.674, 11.681], [-0.091, 6.108, 11.718], [-8.536, 10.993, 11.891], [-2.986, 4.911, 11.97], [2.642, 3.574, 12.263], [-2.366, 2.894, 13.082], [-4.212, 8.512, 13.086], [-6.164, 14.159, 13.143], [-7.261, 9.111, 13.112], [-0.808, 8.042, 13.187], [0.723, 2.278, 13.238], [-9.111, 14.671, 13.28], [-6.512, 11.548, 13.576], [-1.452, 5.488, 13.781], [-3.453, 10.989, 13.797], [1.175, 4.849, 13.819], [-9.769, 12.214, 13.857], [-4.587, 6.155, 13.83], [-12.727, 12.763, 13.917], [-4.75, 12.793, 14.318], [-2.675, 7.354, 14.314], [-1.078, 1.553, 14.385], [-7.806, 13.268, 14.382], [-10.893, 14.019, 14.465], [-5.938, 7.868, 14.399], [0.323, 6.755, 14.578], [-1.979, 3.84, 15.151], [-3.947, 9.364, 15.22], [-7.025, 10.04, 15.18], [-10.181, 10.579, 15.262], [0.904, 3.173, 15.281], [-0.736, 8.892, 15.312], [-8.912, 15.507, 15.361], [-3.055, 5.753, 15.965], [-5.103, 11.232, 15.97], [-2.046, 10.636, 15.983], [-11.294, 12.427, 16.042], [-0.148, 5.078, 16.048], [-8.218, 11.802, 16.037], [2.832, 4.416, 16.051], [-5.753, 8.77, 16.621], [-2.569, 8.192, 16.634], [-8.794, 9.376, 16.605], [-10.727, 14.926, 16.701], [-7.577, 14.266, 16.705], [-0.835, 2.586, 16.696], [0.613, 7.612, 16.704], [-4.521, 6.94, 17.269], [-1.376, 6.383, 17.39], [-3.357, 11.857, 17.351], [-9.537, 13.061, 17.371], [-6.419, 12.433, 17.353], [0.313, 0.707, 17.344], [1.604, 5.687, 17.426], [-5.327, 10.351, 18.187], [-2.195, 9.762, 18.175], [-8.42, 10.944, 18.202], [2.681, 3.541, 18.232], [-11.506, 11.567, 18.215], [-0.337, 4.199, 18.204], [-3.346, 4.9, 18.215], [-4.155, 8.513, 18.859], [-0.968, 7.954, 18.919], [-7.266, 9.115, 18.906], [-9.132, 14.653, 18.908], [-6.03, 14.031, 18.91], [0.748, 2.304, 18.904], [-2.248, 2.997, 18.926], [-4.765, 6.067, 19.547], [-1.575, 5.479, 19.602], [-3.526, 10.979, 19.548], [-9.736, 12.173, 19.596], [-6.651, 11.567, 19.588], [-12.844, 12.81, 19.581], [1.408, 4.82, 19.614], [-5.925, 7.902, 20.269], [-2.806, 7.302, 20.234], [-4.706, 12.8, 20.281], [-10.897, 14.016, 20.278], [-7.81, 13.417, 20.29], [-0.976, 1.724, 20.316], [0.343, 6.739, 20.31], [-3.963, 9.384, 21.077], [-0.842, 8.816, 21.149], [-7.037, 9.984, 21.148], [-8.93, 15.54, 21.119], [-10.188, 10.581, 21.129], [1.019, 3.182, 21.102], [-1.998, 3.9, 21.145], [-5.064, 11.229, 21.87], [-2.07, 10.631, 21.8], [-8.244, 11.806, 21.798], [2.891, 4.436, 21.809], [-11.322, 12.448, 21.857], [-0.013, 5.112, 21.803], [-3.222, 5.722, 21.789]]}}, {"contact_face": "(101)", "contact_strains_percent": [4.7, -5.8], "area_angstrom2": 74.8, "formula": "Ni49Si48Te32Zn30", "electron_barrier_eV": 1.02, "hole_barrier_eV": 0.94, "interface_energy_J_per_m2": 1.54, "k_mesh": [4, 4, 1], "largest_force_eV_per_angstrom": 0.107, "relaxation_settled": true, "thickest_mixed_layer_angstrom": 0.0, "contact_atoms": 97, "contact_atoms_over_3.6_angstrom_from_the_semiconductors": 71, "structure_from_the_learned_potential": {"lattice_angstrom": [[-8.647, 0.0, 0.0], [-4.324, -8.647, 0.0], [-1.461, -1.319, 39.845]], "species": ["Ni", "Ni", "Ni", "Ni", "Ni", "Ni", "Si", "Si", "Si", "Si", "Si", "Si", "Si", "Si", "Si", "Si", "Si", "Si", "Ni", "Ni", "Ni", "Ni", "Ni", "Ni", "Te", "Te", "Te", "Te", "Zn", "Zn", "Zn", "Zn", "Te", "Te", "Te", "Te", "Zn", "Zn", "Zn", "Zn", "Te", "Te", "Te", "Te", "Zn", "Zn", "Zn", "Zn", "Te", "Te", "Te", "Te", "Zn", "Zn", "Zn", "Zn", "Te", "Te", "Te", "Te", "Zn", "Zn", "Zn", "Zn", "Te", "Te", "Te", "Te", "Zn", "Zn", "Zn", "Zn", "Te", "Te", "Te", "Te", "Zn", "Zn", "Zn", "Zn", "Te", "Te", "Te", "Te", "Zn", "Zn", "Ni", "Ni", "Ni", "Ni", "Ni", "Si", "Si", "Ni", "Si", "Ni", "Si", "Si", "Si", "Si", "Si", "Si", "Si", "Si", "Si", "Ni", "Ni", "Ni", "Ni", "Ni", "Ni", "Ni", "Ni", "Ni", "Ni", "Ni", "Ni", "Si", "Si", "Si", "Si", "Si", "Si", "Si", "Si", "Si", "Si", "Si", "Si", "Ni", "Ni", "Ni", "Ni", "Ni", "Ni", "Ni", "Ni", "Ni", "Ni", "Ni", "Ni", "Si", "Si", "Si", "Si", "Si", "Si", "Si", "Si", "Si", "Si", "Si", "Si", "Ni", "Ni", "Ni", "Ni", "Ni", "Ni"], "cartesian_positions_angstrom": [[-8.512, -3.396, -14.28], [-1.471, -0.348, -14.269], [-7.272, -6.03, -14.29], [-4.129, -3.227, -14.332], [-11.529, -6.089, -14.216], [-5.796, -0.35, -14.216], [-6.389, -2.533, -14.115], [-5.084, -5.258, -14.092], [-12.328, -8.197, -13.98], [-3.524, -1.14, -13.45], [-9.328, -6.983, -13.469], [-10.69, -4.061, -13.393], [-9.349, -2.058, -12.604], [-6.792, -7.613, -12.56], [-8.358, -4.961, -12.491], [-4.952, -3.402, -12.157], [-3.988, -6.376, -12.114], [-6.805, -0.856, -12.097], [-6.096, -5.435, -12.047], [-7.204, -3.057, -12.021], [-4.678, -8.539, -11.985], [-8.926, -8.568, -11.943], [-10.426, -5.79, -11.876], [-2.862, -2.592, -11.815], [-2.133, -0.451, -10.114], [-2.336, -4.263, -9.941], [-10.527, -8.076, -9.932], [-6.699, -4.348, -9.808], [-8.603, -0.023, -8.553], [-4.447, -4.336, -8.393], [-8.874, -4.31, -8.368], [-4.164, 0.031, -8.367], [-4.348, -6.535, -6.928], [-8.647, -6.461, -6.852], [-8.629, -2.13, -6.907], [-4.315, -2.154, -6.892], [-6.486, -2.162, -5.35], [-2.162, -2.162, -5.35], [-6.486, -6.486, -5.35], [-10.809, -6.486, -5.35], [-6.486, 0.0, -3.822], [-2.162, 0.0, -3.822], [-6.486, -4.324, -3.822], [-10.809, -4.324, -3.822], [-4.324, -4.324, -2.293], [-8.647, -4.324, -2.293], [0.0, 0.0, -2.293], [-4.324, 0.0, -2.293], [-4.324, -2.162, -0.764], [-8.647, -2.162, -0.764], [-4.324, -6.486, -0.764], [-8.647, -6.486, -0.764], [-10.809, -6.486, 0.764], [-6.486, -6.486, 0.764], [-6.486, -2.162, 0.764], [-2.162, -2.162, 0.764], [-10.809, -4.324, 2.293], [-6.486, -4.324, 2.293], [-6.486, 0.0, 2.293], [-2.162, 0.0, 2.293], [-8.647, -8.647, 3.822], [-4.324, -8.647, 3.822], [-4.324, -4.324, 3.822], [-8.647, -4.324, 3.822], [-8.647, -6.486, 5.35], [-4.324, -6.486, 5.35], [-4.324, -2.162, 5.35], [-8.647, -2.162, 5.35], [-2.162, -2.134, 6.856], [-6.477, -2.155, 6.863], [-10.813, -6.523, 6.875], [-6.491, -6.494, 6.871], [-2.164, -4.316, 8.34], [-6.421, -4.316, 8.388], [-2.199, 0.003, 8.435], [-6.512, -0.032, 8.461], [-8.628, -4.197, 9.806], [-4.264, -4.329, 9.942], [-0.05, -0.056, 9.997], [-4.358, -0.055, 10.011], [-8.412, -6.368, 11.285], [-9.165, -2.234, 11.457], [-3.827, -6.471, 11.474], [-4.532, -2.26, 11.576], [-6.175, -6.879, 12.553], [-6.982, -1.646, 12.657], [-10.312, -6.594, 12.876], [-9.743, -2.637, 14.06], [-5.346, -2.743, 14.061], [-3.811, -5.819, 14.099], [-8.187, -5.808, 14.128], [-10.365, -4.825, 14.222], [-3.253, -1.924, 14.219], [-11.145, -8.499, 14.24], [-9.006, -7.95, 14.272], [-6.794, -8.494, 14.317], [-7.489, -3.64, 14.611], [-8.903, -0.62, 14.735], [-5.944, -6.502, 14.939], [-4.881, -4.397, 15.54], [-6.377, -1.517, 15.632], [-12.148, -7.276, 15.758], [-1.928, -3.104, 16.15], [-9.155, -6.01, 16.209], [-3.395, -0.256, 16.358], [-2.718, -5.2, 16.406], [-4.178, -2.376, 16.4], [-8.426, -2.366, 16.397], [-9.93, -8.116, 16.495], [-7.059, -5.139, 16.425], [-5.576, -8.115, 16.567], [-9.361, -4.322, 17.872], [-2.079, -1.535, 17.892], [-7.928, -7.191, 17.916], [-4.991, -4.312, 17.881], [-6.385, -1.469, 17.92], [-12.207, -7.189, 17.984], [-7.225, -3.548, 18.089], [-8.611, -0.706, 18.085], [-5.811, -6.393, 18.092], [-4.19, -2.3, 18.664], [-10.0, -8.056, 18.731], [-2.805, -5.144, 18.672], [-8.96, -5.91, 19.506], [-1.712, -3.085, 19.547], [-3.112, -0.193, 19.493], [-5.932, -4.663, 20.061], [-7.336, -1.79, 20.056], [-4.502, -7.58, 20.084], [-8.161, -3.888, 20.252], [-0.915, -1.056, 20.264], [-6.734, -6.779, 20.232], [-3.82, -3.868, 20.314], [-5.203, -1.024, 20.299], [-11.044, -6.741, 20.311], [-6.114, -2.985, 21.727], [-7.536, -0.15, 21.737], [-4.653, -5.913, 21.705], [-1.76, -2.986, 21.815], [-3.182, -0.12, 21.773], [-8.977, -5.862, 21.758], [-3.981, -2.218, 21.991], [-9.741, -7.993, 21.934], [-11.212, -5.087, 21.981], [-0.988, -0.952, 22.541], [-6.736, -6.724, 22.479], [-8.204, -3.825, 22.521], [-5.665, -4.6, 23.286], [-7.141, -1.732, 23.376], [-4.241, -7.49, 23.354], [-2.684, -3.362, 24.012], [-4.139, -0.43, 23.959], [-9.913, -6.247, 23.863], [-4.926, -2.55, 24.115], [-10.706, -8.344, 24.104], [-3.472, -5.464, 24.141], [-9.223, -2.552, 24.181], [-6.345, -8.281, 24.136], [-7.762, -5.458, 24.067]]}, "structure_relaxed_in_r2scan": {"lattice_angstrom": [[-8.647, 0.0, 0.0], [-4.324, -8.647, 0.0], [-1.407, -1.326, 39.851]], "species": ["Ni", "Ni", "Ni", "Ni", "Ni", "Ni", "Si", "Si", "Si", "Si", "Si", "Si", "Si", "Si", "Si", "Si", "Si", "Si", "Ni", "Ni", "Ni", "Ni", "Ni", "Ni", "Te", "Te", "Te", "Te", "Zn", "Zn", "Zn", "Zn", "Te", "Te", "Te", "Te", "Zn", "Zn", "Zn", "Zn", "Te", "Te", "Te", "Te", "Zn", "Zn", "Zn", "Zn", "Te", "Te", "Te", "Te", "Zn", "Zn", "Zn", "Zn", "Te", "Te", "Te", "Te", "Zn", "Zn", "Zn", "Zn", "Te", "Te", "Te", "Te", "Zn", "Zn", "Zn", "Zn", "Te", "Te", "Te", "Te", "Zn", "Zn", "Zn", "Zn", "Te", "Te", "Te", "Te", "Zn", "Zn", "Ni", "Ni", "Ni", "Ni", "Ni", "Si", "Si", "Ni", "Si", "Ni", "Si", "Si", "Si", "Si", "Si", "Si", "Si", "Si", "Si", "Ni", "Ni", "Ni", "Ni", "Ni", "Ni", "Ni", "Ni", "Ni", "Ni", "Ni", "Ni", "Si", "Si", "Si", "Si", "Si", "Si", "Si", "Si", "Si", "Si", "Si", "Si", "Ni", "Ni", "Ni", "Ni", "Ni", "Ni", "Ni", "Ni", "Ni", "Ni", "Ni", "Ni", "Si", "Si", "Si", "Si", "Si", "Si", "Si", "Si", "Si", "Si", "Si", "Si", "Ni", "Ni", "Ni", "Ni", "Ni", "Ni"], "cartesian_positions_angstrom": [[-8.527, -3.394, -14.275], [-1.475, -0.358, -14.273], [-7.272, -6.024, -14.283], [-4.142, -3.213, -14.312], [-11.545, -6.078, -14.203], [-5.822, -0.358, -14.252], [-6.401, -2.532, -14.1], [-5.097, -5.23, -14.085], [-12.326, -8.196, -14.015], [-3.538, -1.132, -13.445], [-9.331, -6.986, -13.492], [-10.706, -4.051, -13.389], [-9.416, -2.056, -12.61], [-6.842, -7.623, -12.524], [-8.349, -4.956, -12.491], [-5.013, -3.369, -12.133], [-3.984, -6.392, -12.107], [-6.838, -0.825, -12.089], [-6.093, -5.447, -12.051], [-7.269, -3.034, -12.016], [-4.699, -8.538, -12.051], [-9.006, -8.556, -11.996], [-10.413, -5.801, -11.895], [-2.913, -2.605, -11.817], [-2.035, -0.464, -10.036], [-2.358, -4.27, -9.973], [-10.481, -8.056, -9.9], [-6.721, -4.377, -9.825], [-8.55, -0.028, -8.533], [-4.458, -4.336, -8.413], [-8.9, -4.298, -8.376], [-4.104, 0.033, -8.38], [-4.343, -6.522, -6.915], [-8.642, -6.456, -6.844], [-8.621, -2.14, -6.88], [-4.314, -2.157, -6.892], [-6.486, -2.162, -5.35], [-2.162, -2.162, -5.35], [-6.486, -6.486, -5.35], [-10.809, -6.486, -5.35], [-6.486, 0.0, -3.822], [-2.162, 0.0, -3.822], [-6.486, -4.324, -3.822], [-10.809, -4.324, -3.822], [-4.324, -4.324, -2.293], [-8.647, -4.324, -2.293], [0.0, 0.0, -2.293], [-4.324, 0.0, -2.293], [-4.324, -2.162, -0.764], [-8.647, -2.162, -0.764], [-4.324, -6.486, -0.764], [-8.647, -6.486, -0.764], [-10.809, -6.486, 0.764], [-6.486, -6.486, 0.764], [-6.486, -2.162, 0.764], [-2.162, -2.162, 0.764], [-10.809, -4.324, 2.293], [-6.486, -4.324, 2.293], [-6.486, 0.0, 2.293], [-2.162, 0.0, 2.293], [-8.647, -8.647, 3.822], [-4.324, -8.647, 3.822], [-4.324, -4.324, 3.822], [-8.647, -4.324, 3.822], [-8.647, -6.486, 5.35], [-4.324, -6.486, 5.35], [-4.324, -2.162, 5.35], [-8.647, -2.162, 5.35], [-2.161, -2.128, 6.871], [-6.475, -2.141, 6.874], [-10.814, -6.518, 6.886], [-6.494, -6.492, 6.882], [-2.158, -4.312, 8.339], [-6.417, -4.307, 8.374], [-2.201, 0.012, 8.451], [-6.516, -0.022, 8.47], [-8.612, -4.183, 9.8], [-4.266, -4.336, 9.943], [-0.05, -0.06, 10.025], [-4.363, -0.043, 10.052], [-8.41, -6.334, 11.288], [-9.176, -2.245, 11.45], [-3.836, -6.452, 11.491], [-4.536, -2.278, 11.561], [-6.18, -6.93, 12.555], [-6.977, -1.619, 12.604], [-10.32, -6.62, 12.862], [-9.753, -2.668, 14.076], [-5.386, -2.672, 14.091], [-3.822, -5.824, 14.104], [-8.221, -5.809, 14.128], [-10.398, -4.833, 14.202], [-3.262, -1.913, 14.215], [-11.155, -8.554, 14.261], [-9.037, -7.961, 14.275], [-6.815, -8.49, 14.321], [-7.505, -3.634, 14.605], [-8.933, -0.64, 14.717], [-5.945, -6.521, 14.944], [-4.911, -4.375, 15.502], [-6.423, -1.516, 15.68], [-12.167, -7.307, 15.737], [-1.963, -3.117, 16.146], [-9.172, -6.022, 16.209], [-3.428, -0.244, 16.352], [-2.739, -5.214, 16.386], [-4.182, -2.367, 16.402], [-8.474, -2.364, 16.408], [-9.956, -8.11, 16.518], [-7.079, -5.148, 16.415], [-5.607, -8.122, 16.569], [-9.368, -4.329, 17.856], [-2.086, -1.542, 17.884], [-7.926, -7.198, 17.923], [-4.984, -4.329, 17.867], [-6.381, -1.485, 17.944], [-12.208, -7.195, 17.967], [-7.228, -3.562, 18.085], [-8.618, -0.708, 18.09], [-5.81, -6.403, 18.091], [-4.193, -2.315, 18.666], [-10.002, -8.059, 18.742], [-2.8, -5.152, 18.661], [-8.95, -5.9, 19.492], [-1.69, -3.071, 19.527], [-3.107, -0.188, 19.477], [-5.918, -4.674, 20.054], [-7.34, -1.793, 20.075], [-4.501, -7.569, 20.077], [-8.13, -3.897, 20.272], [-0.908, -1.036, 20.283], [-6.718, -6.777, 20.254], [-3.803, -3.881, 20.311], [-5.202, -1.029, 20.302], [-11.038, -6.73, 20.316], [-6.089, -3.005, 21.736], [-7.545, -0.124, 21.738], [-4.64, -5.91, 21.716], [-1.746, -2.984, 21.8], [-3.181, -0.123, 21.757], [-8.958, -5.879, 21.759], [-3.963, -2.215, 21.987], [-9.728, -8.005, 21.939], [-11.187, -5.083, 21.984], [-0.989, -0.952, 22.567], [-6.722, -6.737, 22.507], [-8.19, -3.836, 22.532], [-5.643, -4.601, 23.313], [-7.114, -1.72, 23.35], [-4.228, -7.474, 23.367], [-2.65, -3.352, 23.997], [-4.112, -0.434, 23.977], [-9.892, -6.246, 23.875], [-4.883, -2.552, 24.126], [-10.683, -8.34, 24.104], [-3.449, -5.445, 24.149], [-9.188, -2.556, 24.184], [-6.325, -8.266, 24.164], [-7.752, -5.453, 24.075]]}}, {"contact_face": "(001)", "contact_strains_percent": [-3.7, -5.3], "area_angstrom2": 93.5, "formula": "Ni72Si62Te46Zn40", "electron_barrier_eV": 1.63, "hole_barrier_eV": 0.33, "interface_energy_J_per_m2": 1.57, "rough_electron_barriers_at_the_semiconductors_upper_and_lower_faces_from_the_field_in_its_middle_eV": [1.76, 1.5], "k_mesh": [4, 4, 1], "largest_force_eV_per_angstrom": 0.081, "relaxation_settled": true, "thickest_mixed_layer_angstrom": 0.0, "contact_atoms": 134, "contact_atoms_over_3.6_angstrom_from_the_semiconductors": 98, "structure_from_the_learned_potential": {"lattice_angstrom": [[4.324, 8.647, 0.0], [-8.647, 4.324, 0.0], [-0.343, 4.579, 43.164]], "species": ["Ni", "Ni", "Ni", "Ni", "Ni", "Ni", "Si", "Si", "Si", "Si", "Si", "Si", "Si", "Si", "Si", "Si", "Si", "Si", "Ni", "Ni", "Ni", "Ni", "Ni", "Ni", "Ni", "Ni", "Ni", "Ni", "Ni", "Ni", "Zn", "Te", "Te", "Te", "Te", "Te", "Zn", "Te", "Zn", "Zn", "Zn", "Te", "Te", "Te", "Te", "Te", "Zn", "Zn", "Zn", "Zn", "Zn", "Te", "Te", "Te", "Te", "Te", "Zn", "Zn", "Zn", "Zn", "Zn", "Te", "Te", "Te", "Te", "Te", "Zn", "Zn", "Zn", "Zn", "Zn", "Te", "Te", "Te", "Te", "Te", "Zn", "Zn", "Zn", "Zn", "Zn", "Te", "Te", "Te", "Te", "Te", "Zn", "Zn", "Zn", "Zn", "Zn", "Te", "Te", "Te", "Te", "Te", "Zn", "Zn", "Zn", "Zn", "Zn", "Te", "Te", "Te", "Te", "Te", "Zn", "Zn", "Zn", "Te", "Te", "Zn", "Te", "Te", "Te", "Zn", "Si", "Si", "Ni", "Ni", "Ni", "Ni", "Ni", "Ni", "Ni", "Ni", "Ni", "Ni", "Ni", "Ni", "Si", "Si", "Si", "Si", "Si", "Si", "Si", "Si", "Si", "Si", "Si", "Si", "Ni", "Ni", "Ni", "Ni", "Ni", "Ni", "Ni", "Ni", "Ni", "Ni", "Ni", "Ni", "Si", "Si", "Si", "Si", "Si", "Si", "Si", "Si", "Si", "Si", "Si", "Si", "Ni", "Ni", "Ni", "Ni", "Ni", "Ni", "Ni", "Ni", "Ni", "Ni", "Ni", "Ni", "Si", "Si", "Si", "Si", "Si", "Si", "Si", "Si", "Si", "Si", "Si", "Si", "Ni", "Ni", "Ni", "Ni", "Ni", "Ni", "Ni", "Ni", "Ni", "Ni", "Ni", "Ni", "Si", "Si", "Si", "Si", "Si", "Si", "Si", "Si", "Si", "Si", "Si", "Si", "Ni", "Ni", "Ni", "Ni", "Ni", "Ni"], "cartesian_positions_angstrom": [[-1.471, 3.72, -17.599], [-5.802, 5.887, -17.592], [0.015, 6.606, -17.539], [1.407, 9.434, -17.531], [-2.883, 11.623, -17.514], [-4.344, 8.727, -17.494], [-2.048, 5.842, -16.87], [-4.927, 10.844, -16.746], [-3.528, 2.902, -16.819], [-7.818, 5.084, -16.757], [-6.438, 7.955, -16.749], [-0.584, 8.685, -16.654], [-4.342, 5.177, -16.102], [-0.178, 2.986, -15.927], [2.81, 8.753, -15.887], [-2.96, 8.017, -15.823], [1.396, 5.908, -15.812], [-1.525, 11.006, -15.775], [-0.647, 5.161, -15.313], [-2.179, 2.143, -15.257], [-5.029, 7.176, -15.204], [-3.552, 10.093, -15.155], [-6.326, 4.567, -15.151], [0.826, 7.984, -15.036], [-2.854, 6.045, -14.692], [0.042, 1.148, -14.658], [1.391, 3.935, -14.647], [-4.153, 3.5, -14.663], [-1.357, 9.047, -14.589], [3.011, 6.938, -14.575], [-1.965, 3.986, -13.642], [-3.48, 11.996, -13.454], [-5.211, 9.034, -13.413], [-0.836, 6.845, -13.35], [-4.85, 5.569, -13.2], [0.204, 10.376, -12.891], [1.872, 7.847, -12.666], [0.093, 2.608, -12.626], [-1.995, 10.834, -11.307], [-6.51, 6.552, -10.934], [-2.094, 2.236, -10.914], [-2.231, 8.568, -10.093], [2.178, 8.478, -10.021], [-2.188, 4.581, -9.971], [2.203, 4.546, -9.907], [-6.417, 4.285, -9.735], [-0.123, 8.629, -8.519], [0.0, 4.355, -8.452], [-4.283, 8.668, -8.439], [4.302, 8.596, -8.343], [-4.168, 4.331, -8.286], [0.014, 10.756, -6.891], [-4.317, 6.527, -6.851], [-4.321, 10.785, -6.843], [-0.017, 2.168, -6.908], [-0.006, 6.514, -6.894], [2.162, 6.486, -5.35], [-2.162, 2.162, -5.35], [-2.162, 6.486, -5.35], [-2.162, 10.809, -5.35], [-6.486, 6.486, -5.35], [2.162, 8.647, -3.822], [-2.162, 4.324, -3.822], [-2.162, 8.647, -3.822], [-6.486, 4.324, -3.822], [-6.486, 8.647, -3.822], [-4.324, 8.647, -2.293], [0.0, 0.0, -2.293], [0.0, 4.324, -2.293], [0.0, 8.647, -2.293], [-4.324, 4.324, -2.293], [-4.324, 10.809, -0.764], [0.0, 2.162, -0.764], [0.0, 6.486, -0.764], [0.0, 10.809, -0.764], [-4.324, 6.486, -0.764], [-2.162, 6.486, 0.764], [-2.162, 10.809, 0.764], [-6.486, 6.486, 0.764], [2.162, 6.486, 0.764], [-2.162, 2.162, 0.764], [-2.162, 8.647, 2.293], [-6.486, 4.324, 2.293], [-6.486, 8.647, 2.293], [2.162, 8.647, 2.293], [-2.162, 4.324, 2.293], [0.0, 4.324, 3.822], [0.0, 8.647, 3.822], [-4.324, 4.324, 3.822], [-4.324, 8.647, 3.822], [-8.647, 4.324, 3.822], [0.0, 6.486, 5.35], [0.0, 10.809, 5.35], [-4.324, 6.486, 5.35], [-4.324, 10.809, 5.35], [0.0, 2.162, 5.35], [-6.473, 6.443, 6.937], [2.174, 6.433, 6.942], [-2.161, 2.009, 6.784], [-2.181, 6.565, 6.865], [-2.186, 10.918, 6.941], [-2.212, 4.26, 8.177], [2.44, 8.654, 8.391], [-6.261, 8.565, 8.473], [-6.603, 4.35, 8.58], [-2.315, 8.728, 8.5], [0.106, 8.674, 9.37], [0.033, 4.206, 9.426], [-4.309, 4.009, 9.729], [0.263, 6.466, 10.83], [-3.968, 6.184, 11.174], [-2.497, 8.971, 11.321], [-0.156, 10.604, 11.432], [-0.734, 2.514, 11.453], [-4.458, 11.499, 11.728], [-7.218, 5.409, 11.957], [-1.686, 6.441, 12.511], [-6.008, 8.625, 12.876], [-2.531, 1.61, 13.171], [-5.395, 6.478, 13.172], [-3.929, 9.514, 13.224], [-6.887, 3.436, 13.258], [0.376, 7.139, 13.277], [-1.055, 4.29, 13.278], [0.972, 2.981, 13.584], [-3.282, 5.353, 13.722], [2.648, 6.36, 13.751], [-1.782, 8.325, 13.751], [-0.387, 0.318, 13.759], [-4.708, 2.504, 13.871], [0.663, 5.216, 14.393], [-3.806, 7.545, 14.424], [-5.335, 4.583, 14.435], [1.878, 8.362, 14.454], [-2.372, 10.354, 14.606], [-1.004, 2.409, 14.569], [-6.228, 6.878, 15.288], [-0.38, 7.566, 15.339], [-1.845, 4.726, 15.323], [-7.622, 3.965, 15.36], [-4.739, 9.797, 15.395], [-3.304, 1.853, 15.404], [0.426, 1.721, 16.139], [-3.897, 3.959, 16.104], [3.301, 7.569, 16.142], [-1.007, 9.643, 16.18], [1.906, 4.66, 16.196], [-2.445, 6.821, 16.123], [-6.048, 5.031, 16.692], [-1.718, 2.879, 16.744], [-3.166, 10.779, 16.779], [1.149, 8.621, 16.729], [-4.631, 7.87, 16.682], [-0.275, 5.704, 16.687], [-4.004, 5.798, 17.466], [0.337, 3.61, 17.473], [-5.439, 2.916, 17.465], [-1.137, 0.756, 17.494], [-2.591, 8.65, 17.488], [1.751, 6.524, 17.483], [-7.446, 5.692, 18.341], [-3.14, 3.565, 18.334], [-4.584, 11.488, 18.358], [-0.248, 9.305, 18.367], [-5.989, 8.584, 18.363], [-1.668, 6.412, 18.322], [-5.408, 6.474, 19.094], [-1.079, 4.308, 19.085], [-6.843, 3.593, 19.097], [-2.522, 1.458, 19.104], [-3.957, 9.386, 19.108], [0.358, 7.204, 19.11], [-3.236, 5.416, 19.688], [1.084, 3.232, 19.697], [-4.675, 2.533, 19.698], [-0.356, 0.367, 19.711], [-1.812, 8.26, 19.698], [2.52, 6.128, 19.705], [-5.288, 4.626, 20.448], [-0.961, 2.464, 20.453], [-2.39, 10.383, 20.444], [1.915, 8.236, 20.447], [-3.863, 7.512, 20.441], [0.475, 5.337, 20.442], [-6.174, 6.854, 21.318], [-1.839, 4.694, 21.298], [-7.598, 3.978, 21.311], [-3.275, 1.832, 21.316], [-4.729, 9.76, 21.323], [-0.417, 7.583, 21.328], [0.422, 1.748, 22.074], [-3.886, 3.933, 22.063], [3.324, 7.549, 22.064], [-0.99, 9.71, 22.061], [1.871, 4.637, 22.059], [-2.469, 6.774, 22.051], [-6.062, 5.003, 22.673], [-1.72, 2.852, 22.665], [-3.16, 10.775, 22.655], [1.153, 8.61, 22.659], [-4.614, 7.887, 22.65], [-0.295, 5.716, 22.66], [-4.027, 5.778, 23.432], [0.326, 3.62, 23.424], [-5.439, 2.914, 23.428], [-1.14, 0.739, 23.445], [-2.545, 8.652, 23.36], [1.758, 6.505, 23.395], [-7.488, 5.713, 24.288], [-3.116, 3.534, 24.281], [-4.53, 11.49, 24.285], [-0.228, 9.319, 24.284], [-6.009, 8.552, 24.284], [-1.706, 6.403, 24.281], [-5.443, 6.409, 25.069], [-1.076, 4.305, 25.042], [-6.793, 3.689, 25.062], [-2.514, 1.437, 25.078], [-3.961, 9.356, 24.934], [0.337, 7.188, 25.01]]}, "structure_relaxed_in_r2scan": {"lattice_angstrom": [[4.324, 8.647, 0.0], [-8.647, 4.324, 0.0], [-0.336, 4.586, 43.103]], "species": ["Ni", "Ni", "Ni", "Ni", "Ni", "Ni", "Si", "Si", "Si", "Si", "Si", "Si", "Si", "Si", "Si", "Si", "Si", "Si", "Ni", "Ni", "Ni", "Ni", "Ni", "Ni", "Ni", "Ni", "Ni", "Ni", "Ni", "Ni", "Zn", "Te", "Te", "Te", "Te", "Te", "Zn", "Te", "Zn", "Zn", "Zn", "Te", "Te", "Te", "Te", "Te", "Zn", "Zn", "Zn", "Zn", "Zn", "Te", "Te", "Te", "Te", "Te", "Zn", "Zn", "Zn", "Zn", "Zn", "Te", "Te", "Te", "Te", "Te", "Zn", "Zn", "Zn", "Zn", "Zn", "Te", "Te", "Te", "Te", "Te", "Zn", "Zn", "Zn", "Zn", "Zn", "Te", "Te", "Te", "Te", "Te", "Zn", "Zn", "Zn", "Zn", "Zn", "Te", "Te", "Te", "Te", "Te", "Zn", "Zn", "Zn", "Zn", "Zn", "Te", "Te", "Te", "Te", "Te", "Zn", "Zn", "Zn", "Te", "Te", "Zn", "Te", "Te", "Te", "Zn", "Si", "Si", "Ni", "Ni", "Ni", "Ni", "Ni", "Ni", "Ni", "Ni", "Ni", "Ni", "Ni", "Ni", "Si", "Si", "Si", "Si", "Si", "Si", "Si", "Si", "Si", "Si", "Si", "Si", "Ni", "Ni", "Ni", "Ni", "Ni", "Ni", "Ni", "Ni", "Ni", "Ni", "Ni", "Ni", "Si", "Si", "Si", "Si", "Si", "Si", "Si", "Si", "Si", "Si", "Si", "Si", "Ni", "Ni", "Ni", "Ni", "Ni", "Ni", "Ni", "Ni", "Ni", "Ni", "Ni", "Ni", "Si", "Si", "Si", "Si", "Si", "Si", "Si", "Si", "Si", "Si", "Si", "Si", "Ni", "Ni", "Ni", "Ni", "Ni", "Ni", "Ni", "Ni", "Ni", "Ni", "Ni", "Ni", "Si", "Si", "Si", "Si", "Si", "Si", "Si", "Si", "Si", "Si", "Si", "Si", "Ni", "Ni", "Ni", "Ni", "Ni", "Ni"], "cartesian_positions_angstrom": [[-1.471, 3.718, -17.58], [-5.786, 5.896, -17.559], [0.03, 6.627, -17.52], [1.394, 9.395, -17.496], [-2.878, 11.616, -17.48], [-4.354, 8.701, -17.464], [-2.05, 5.858, -16.886], [-4.946, 10.849, -16.763], [-3.55, 2.888, -16.83], [-7.819, 5.097, -16.768], [-6.474, 7.961, -16.75], [-0.627, 8.706, -16.644], [-4.312, 5.161, -16.099], [-0.188, 2.973, -15.919], [2.837, 8.756, -15.886], [-2.966, 8.016, -15.802], [1.385, 5.905, -15.793], [-1.522, 11.023, -15.743], [-0.659, 5.122, -15.358], [-2.181, 2.138, -15.302], [-5.041, 7.148, -15.257], [-3.567, 10.107, -15.215], [-6.309, 4.615, -15.19], [0.839, 8.002, -15.114], [-2.846, 6.044, -14.686], [0.057, 1.156, -14.644], [1.391, 3.893, -14.637], [-4.15, 3.506, -14.644], [-1.373, 9.055, -14.565], [3.016, 6.946, -14.572], [-1.959, 3.963, -13.637], [-3.459, 12.001, -13.5], [-5.195, 9.043, -13.45], [-0.794, 6.824, -13.417], [-4.805, 5.567, -13.213], [0.204, 10.371, -12.865], [1.89, 7.938, -12.714], [0.119, 2.64, -12.635], [-1.953, 10.8, -11.269], [-6.557, 6.561, -10.863], [-2.142, 2.241, -10.857], [-2.247, 8.525, -10.105], [2.182, 8.462, -10.049], [-2.183, 4.601, -9.98], [2.2, 4.57, -9.903], [-6.413, 4.269, -9.739], [-0.147, 8.625, -8.524], [0.0, 4.352, -8.447], [-4.286, 8.666, -8.435], [4.301, 8.594, -8.342], [-4.156, 4.328, -8.28], [0.016, 10.749, -6.899], [-4.318, 6.525, -6.853], [-4.32, 10.783, -6.844], [-0.019, 2.168, -6.914], [-0.006, 6.512, -6.897], [2.162, 6.486, -5.35], [-2.162, 2.162, -5.35], [-2.162, 6.486, -5.35], [-2.162, 10.809, -5.35], [-6.486, 6.486, -5.35], [2.162, 8.647, -3.822], [-2.162, 4.324, -3.822], [-2.162, 8.647, -3.822], [-6.486, 4.324, -3.822], [-6.486, 8.647, -3.822], [-4.324, 8.647, -2.293], [0.0, 0.0, -2.293], [0.0, 4.324, -2.293], [0.0, 8.647, -2.293], [-4.324, 4.324, -2.293], [-4.324, 10.809, -0.764], [0.0, 2.162, -0.764], [0.0, 6.486, -0.764], [0.0, 10.809, -0.764], [-4.324, 6.486, -0.764], [-2.162, 6.486, 0.764], [-2.162, 10.809, 0.764], [-6.486, 6.486, 0.764], [2.162, 6.486, 0.764], [-2.162, 2.162, 0.764], [-2.162, 8.647, 2.293], [-6.486, 4.324, 2.293], [-6.486, 8.647, 2.293], [2.162, 8.647, 2.293], [-2.162, 4.324, 2.293], [0.0, 4.324, 3.822], [0.0, 8.647, 3.822], [-4.324, 4.324, 3.822], [-4.324, 8.647, 3.822], [-8.647, 4.324, 3.822], [0.0, 6.486, 5.35], [0.0, 10.809, 5.35], [-4.324, 6.486, 5.35], [-4.324, 10.809, 5.35], [0.0, 2.162, 5.35], [-6.468, 6.454, 6.929], [2.167, 6.436, 6.945], [-2.158, 2.001, 6.774], [-2.183, 6.573, 6.869], [-2.184, 10.938, 6.939], [-2.216, 4.246, 8.176], [2.443, 8.665, 8.407], [-6.256, 8.565, 8.475], [-6.6, 4.375, 8.591], [-2.347, 8.746, 8.531], [0.084, 8.615, 9.286], [0.032, 4.219, 9.414], [-4.306, 3.965, 9.725], [0.297, 6.478, 10.837], [-3.945, 6.1, 11.227], [-2.471, 8.967, 11.367], [-0.233, 10.663, 11.551], [-0.784, 2.5, 11.489], [-4.394, 11.49, 11.73], [-7.198, 5.412, 11.888], [-1.683, 6.447, 12.494], [-6.053, 8.633, 12.83], [-2.536, 1.604, 13.2], [-5.405, 6.493, 13.176], [-3.958, 9.464, 13.232], [-6.833, 3.461, 13.243], [0.36, 7.066, 13.321], [-1.003, 4.356, 13.288], [0.963, 2.923, 13.553], [-3.28, 5.345, 13.776], [2.688, 6.389, 13.7], [-1.784, 8.309, 13.782], [-0.384, 0.322, 13.777], [-4.693, 2.548, 13.966], [0.773, 5.156, 14.406], [-3.808, 7.521, 14.447], [-5.337, 4.638, 14.469], [1.86, 8.332, 14.453], [-2.4, 10.339, 14.596], [-1.0, 2.453, 14.565], [-6.259, 6.922, 15.302], [-0.39, 7.538, 15.367], [-1.794, 4.72, 15.347], [-7.611, 3.951, 15.357], [-4.77, 9.798, 15.392], [-3.267, 1.834, 15.435], [0.404, 1.696, 16.135], [-3.89, 3.968, 16.101], [3.302, 7.582, 16.147], [-1.008, 9.658, 16.164], [1.905, 4.664, 16.272], [-2.467, 6.794, 16.138], [-6.055, 5.053, 16.73], [-1.717, 2.881, 16.791], [-3.182, 10.769, 16.802], [1.13, 8.604, 16.766], [-4.64, 7.878, 16.728], [-0.283, 5.718, 16.765], [-4.002, 5.788, 17.48], [0.347, 3.596, 17.474], [-5.442, 2.922, 17.444], [-1.143, 0.746, 17.499], [-2.582, 8.641, 17.476], [1.779, 6.524, 17.5], [-7.472, 5.694, 18.354], [-3.152, 3.56, 18.343], [-4.584, 11.494, 18.377], [-0.265, 9.321, 18.366], [-6.007, 8.596, 18.417], [-1.691, 6.422, 18.362], [-5.412, 6.471, 19.079], [-1.074, 4.304, 19.07], [-6.834, 3.6, 19.073], [-2.525, 1.448, 19.092], [-3.952, 9.371, 19.089], [0.365, 7.206, 19.092], [-3.244, 5.389, 19.716], [1.076, 3.208, 19.728], [-4.673, 2.528, 19.709], [-0.352, 0.363, 19.738], [-1.795, 8.28, 19.717], [2.54, 6.146, 19.746], [-5.31, 4.63, 20.435], [-0.986, 2.468, 20.434], [-2.406, 10.398, 20.42], [1.897, 8.246, 20.436], [-3.865, 7.508, 20.415], [0.475, 5.342, 20.416], [-6.166, 6.854, 21.318], [-1.815, 4.694, 21.293], [-7.586, 3.971, 21.314], [-3.269, 1.822, 21.32], [-4.705, 9.741, 21.323], [-0.408, 7.571, 21.321], [0.415, 1.75, 22.022], [-3.884, 3.942, 22.002], [3.317, 7.54, 22.017], [-1.0, 9.709, 22.011], [1.871, 4.65, 22.022], [-2.475, 6.777, 22.014], [-6.066, 5.015, 22.675], [-1.717, 2.856, 22.656], [-3.16, 10.775, 22.653], [1.139, 8.604, 22.661], [-4.623, 7.876, 22.651], [-0.297, 5.722, 22.667], [-4.008, 5.762, 23.388], [0.344, 3.615, 23.37], [-5.419, 2.914, 23.371], [-1.133, 0.727, 23.388], [-2.528, 8.64, 23.311], [1.781, 6.499, 23.355], [-7.516, 5.724, 24.265], [-3.12, 3.539, 24.233], [-4.527, 11.499, 24.252], [-0.239, 9.347, 24.262], [-6.018, 8.561, 24.265], [-1.723, 6.406, 24.272], [-5.439, 6.404, 24.978], [-1.061, 4.305, 24.96], [-6.777, 3.704, 24.982], [-2.503, 1.438, 25.005], [-3.953, 9.35, 24.857], [0.344, 7.193, 24.927]]}}], "notes_on_the_results": {"notes": ["in cells 1, 2 and 4 the two interfaces together are rich in the semiconductor's anions, as the search could choose among a face's endings and add atoms; a real contact with fewer to draw on could have another barrier", "the search could add or remove atoms at the chemical potentials given, as if from a reservoir, and the interface energy includes what that gained; had the two crystals been their only source, with pure elements left over, the same cells would give 2.14 J/m², or less if those elements reacted in turn", "the calculated gap is 0.2 to 0.4 eV narrower than the measured one"]}, "run_times": ["structure search with the learned potential PET-MAD, 5 runs (148 to 245 atoms): 964 to 1,567 s each on 16 vCPUs (AMD EPYC).", "r²SCAN relaxation in our DFT code, 3 runs (220 to 245 atoms): 243 to 373 s each on 60 vCPUs (Intel Xeon).", "r²SCAN single point in our DFT code (245 atoms): 635 s on 60 vCPUs (AMD EPYC).", "r²SCAN single point in our DFT code, 3 runs (159 to 230 atoms): 227 to 425 s each on 60 vCPUs (Intel Xeon).", "r²SCAN relaxation in our DFT code (159 atoms): 173 s on 16 vCPUs (AMD EPYC)."]}